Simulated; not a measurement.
{"material": "amorphous SiO₂/largely crystalline HfO₂ with an oxide layer of 50% Mg and 50% Tm, at 3.6×10¹⁴ cations/cm²", "family": "thinner and thicker dipole layers between amorphous silica and largely crystalline hafnia", "design": {"dopant": "Mg", "codopant": "Tm", "share": 50, "cations": 4}, "added_cations_1e14_per_cm2": {"Mg": 1.81, "Tm": 1.81}, "method": "Learned potentials made this structure. NEP89 quenched the two films, and PET-MAD relaxed them, and then, with every mass set to 25 u, melted the middle of the stack at 5000 K, held it at 3200 K for 4.5 ps, cooled it to 1400 K in 9 ps and then to 100 K, and relaxed it. r²SCAN in our DFT code at 500 eV (PAW, Γ point, dipole correction) then relaxed it for up to 12 steps, towards 0.12 eV/Å. Atoms tagged 0 stayed where the potentials put them, and those tagged 2 moved as one body. The undoped stacks' and crystalline oxides' values were calculated beforehand in our DFT code, with the same PAW files. A threshold shift is the vacuum step of a blank, which is the same stack with a layer of HfO₂, less this stack's. The learned potential is poor for open 4f shells, so it melted Lu in place of Tm, and only the DFT relaxation tells the two apart. There Tm is trivalent, with its 4f electrons held in the core, so their levels are left out of the gap. The blank's layer has as many cations as this one. What HSE06 adds to the blank is taken from a blank with eight. No cell was tested for whether bonds still join the silica to the hafnia.", "check_against_measurements": "At this dose the method failed its check. With La, Al and Y, mean shifts from the blank were 0.165 V off, where predicting no shift gives 0.166, though the three came out in the measured order. From the stack with no layer, which wasn't the check's zero, they were 0.05 V off. The measured values were interpolated or scaled from other doses, and the other elements and quantities are unchecked at this one. Measured with Mg alone, in other stacks: −0.2 V (Ritzenthaler et al., ICICDT 2015) and −0.5 V (Sato et al., VLSI Symposium 2008), both at unknown doses. No measured shift was compared for Tm.", "limits": "There is no silicon channel, gate metal or fixed charge, and the layer was put at the interface by hand. The potentials have no explicit long-range electrostatics. PET-MAD's energies favour large dipoles more than r²SCAN's do, so it probably exaggerates differences between layers. The slab's free faces can set its gap. The melt's height is fixed by an assumed volume for each oxide, which the added thickness mostly repeats.", "note": "This is one small glass. Its step scatters from glass to glass by 0.6 to 1.2 V, depending on the layer, so only the mean of many is a prediction. A state's shares are as our DFT code divides it among the atoms, and another division would give other shares.", "caution": "Some of these results are doubtful; see the notes after them.", "zero_of_the_shifts": "The blank only adds HfO₂ to HfO₂, which should shift nothing, yet its vacuum step lies 0.21 ± 0.05 V from that of the stack with no layer, for an unknown cause. So the zero of these shifts is unsure by about that much, and those from the blank were mostly more negative than the measured ones.", "threshold_shift_of_all_cells_V": {"mean": -0.26, "standard_error": 0.084, "cells": 127, "mean_from_the_stack_with_no_layer": -0.047}, "r2SCAN": {"vacuum_step_hafnia_less_silica_eV": -1.95, "slab_gap_eV": 3.044, "highest_filled_state_shares": {"Si": 0.04, "O": 0.95, "Hf": 0.0, "Mg": 0.01, "Tm": 0.0}, "lowest_empty_state_shares": {"Si": 0.0, "O": 0.4, "Hf": 0.59, "Mg": 0.0, "Tm": 0.0}, "threshold_shift_V": 0.616, "largest_force_left_eV_per_angstrom": 0.022, "dopants": {"Mg": {"effective_coordination_number": 3.44, "oxygen_bond_angstrom": 1.951, "share_of_its_oxygens_on_Si": 0.86, "share_of_its_oxygens_on_Hf": 0.43}, "Tm": {"effective_coordination_number": 4.2, "oxygen_bond_angstrom": 2.157, "share_of_its_oxygens_on_Si": 0.73, "share_of_its_oxygens_on_Hf": 0.27}}, "Si_O_Si_bridges": 40, "oxygens_on_one_Si": 16, "O_O_bonds": 0}, "structure_from_the_learned_potentials": {"cell_angstrom": [10.5, 10.5, 28.0], "elements": "Si O O Si Si O O O O Si O O O Si O Si O Si O O O O Si O Si Si Si Si O O Si O O O Si Si Si Si O O O O Si O O O Si O O O O O O O O Si O O O O O O O O O Si O Si O Si O Si O O O Hf O O Hf O Hf Hf Hf O O Hf Hf O Hf O O O Hf O Hf O O O O O Hf Hf O O Hf O Hf O O O O O O Hf Hf O O Hf O O O O O Hf O Hf O O O Hf O Hf O O O Hf Hf O O Hf O O O O O O O O Mg Tm O Mg Tm", "tags": "011110101110101011011100011100110011010010000101001111111101111000100001212211212121211222211211112122212211112111122122121122222212211212112121111111111", "positions_angstrom": [[6.169, 8.598, 8.737], [0.186, 10.166, 12.485], [9.685, 3.169, 9.927], [9.354, 9.226, 12.466], [8.34, 4.264, 13.649], [3.147, 6.063, 6.978], [1.481, 6.944, 12.02], [7.966, 6.501, 6.234], [5.557, 8.523, 10.281], [6.701, 5.977, 11.815], [9.002, 4.57, 15.064], [3.481, 0.656, 8.397], [5.894, 4.707, 11.412], [1.668, 5.991, 7.668], [3.541, 8.276, 12.189], [1.436, 3.488, 6.368], [5.247, 10.042, 12.407], [1.051, 1.014, 12.716], [7.749, 8.847, 8.928], [2.182, 8.539, 19.022], [5.448, 1.182, 10.347], [9.122, 8.283, 13.753], [9.06, 3.06, 6.714], [9.16, 4.525, 7.358], [2.323, 1.757, 8.585], [10.413, 3.593, 11.29], [5.724, 2.698, 14.218], [1.917, 5.976, 10.708], [2.502, 4.258, 5.355], [5.231, 5.897, 5.578], [8.575, 7.603, 9.79], [9.36, 3.897, 12.48], [0.892, 1.212, 9.106], [1.892, 6.64, 9.147], [5.06, 8.5, 11.852], [10.455, 1.453, 15.65], [6.396, 6.218, 6.721], [2.555, 7.401, 13.143], [6.425, 4.864, 7.659], [9.197, 1.808, 7.748], [7.978, 8.424, 16.796], [5.918, 7.503, 7.577], [6.14, 3.351, 7.082], [2.119, 2.193, 7.032], [5.834, 2.175, 8.151], [3.013, 2.845, 9.542], [3.899, 4.96, 6.005], [2.609, 0.622, 12.471], [10.445, 3.09, 5.774], [4.702, 3.563, 6.332], [3.36, 5.437, 10.96], [4.717, 2.003, 13.142], [0.726, 4.887, 10.867], [0.761, 2.305, 11.816], [7.228, 3.033, 13.682], [4.064, 0.483, 13.145], [7.586, 5.677, 13.215], [8.957, 0.72, 10.067], [7.493, 2.953, 6.199], [2.001, 8.296, 14.386], [7.584, 6.578, 10.567], [9.303, 8.439, 10.987], [1.885, 3.414, 18.838], [9.209, 6.753, 8.565], [0.376, 6.528, 6.747], [5.028, 0.92, 8.816], [8.056, 10.259, 12.552], [9.854, 1.72, 9.23], [5.696, 10.062, 8.316], [9.309, 6.097, 7.117], [1.32, 4.409, 7.728], [3.709, 5.086, 14.896], [7.409, 10.044, 20.827], [0.771, 1.499, 14.27], [2.155, 2.309, 22.592], [5.659, 3.68, 21.117], [5.081, 4.109, 14.772], [9.284, 8.66, 18.986], [3.911, 6.264, 22.22], [3.935, 8.578, 16.729], [2.159, 3.679, 21.12], [5.208, 10.33, 16.279], [9.158, 8.93, 21.12], [7.33, 3.352, 17.022], [5.662, 5.118, 22.643], [7.396, 2.074, 18.559], [0.55, 7.112, 18.533], [7.408, 7.518, 20.636], [0.411, 6.265, 22.22], [0.406, 7.517, 20.635], [9.159, 7.56, 22.593], [5.715, 8.638, 18.947], [2.263, 9.436, 16.013], [5.661, 10.369, 22.643], [2.246, 4.586, 17.2], [3.796, 10.367, 14.628], [5.776, 0.887, 18.018], [9.053, 6.155, 18.58], [2.156, 7.559, 22.595], [2.042, 0.903, 19.026], [2.158, 8.929, 21.121], [7.411, 6.265, 22.219], [3.904, 7.517, 20.636], [2.44, 6.13, 18.487], [0.409, 1.016, 22.218], [0.409, 10.043, 20.829], [0.436, 1.899, 18.605], [5.572, 6.129, 18.599], [3.96, 3.327, 17.303], [7.261, 5.937, 16.685], [0.405, 2.267, 20.633], [3.52, 6.216, 13.778], [0.003, 2.764, 16.638], [9.045, 4.641, 17.11], [7.368, 7.304, 18.441], [9.159, 10.368, 22.643], [3.902, 2.267, 20.634], [5.653, 4.58, 17.337], [0.411, 4.794, 20.83], [2.16, 10.368, 22.644], [0.423, 5.474, 17.141], [5.656, 2.31, 22.589], [0.736, 0.367, 16.64], [3.952, 7.565, 18.531], [2.162, 5.117, 22.645], [3.909, 1.016, 22.218], [9.156, 2.31, 22.589], [3.909, 4.794, 20.83], [5.657, 7.56, 22.591], [9.159, 3.681, 21.117], [9.088, 0.811, 18.374], [7.41, 1.017, 22.216], [3.908, 10.043, 20.83], [9.176, 3.382, 18.915], [6.023, 1.467, 15.249], [5.658, 8.931, 21.119], [3.783, 1.747, 18.517], [7.404, 2.269, 20.633], [5.787, 3.391, 19.044], [9.479, 9.642, 17.24], [9.16, 5.119, 22.643], [2.368, 4.273, 15.187], [7.41, 4.796, 20.827], [3.409, 0.55, 16.922], [6.038, 7.383, 12.526], [4.062, 5.725, 16.392], [6.414, 9.304, 15.025], [9.026, 0.662, 15.553], [7.519, 0.329, 14.346], [7.182, 0.086, 10.67], [0.578, 8.377, 16.915], [4.286, 3.84, 10.592], [7.502, 7.494, 14.813]]}, "structure_after_r2SCAN": {"cell_angstrom": [10.5, 10.5, 28.0], "elements": "Si O O Si Si O O O O Si O O O Si O Si O Si O O O O Si O Si Si Si Si O O Si O O O Si Si Si Si O O O O Si O O O Si O O O O O O O O Si O O O O O O O O O Si O Si O Si O Si O O O Hf O O Hf O Hf Hf Hf O O Hf Hf O Hf O O O Hf O Hf O O O O O Hf Hf O O Hf O Hf O O O O O O Hf Hf O O Hf O O O O O Hf O Hf O O O Hf O Hf O O O Hf Hf O O Hf O O O O O O O O Mg Tm O Mg Tm", "tags": "011110101110101011011100011100110011010010000101001111111101111000100001212211212121211222211211112122212211112111122122121122222212211212112121111111111", "positions_angstrom": [[6.169, 8.598, 8.737], [0.404, 9.979, 12.338], [9.788, 3.183, 9.9], [9.534, 9.105, 12.348], [8.541, 4.094, 13.504], [3.147, 6.063, 6.978], [1.663, 6.781, 11.975], [7.966, 6.501, 6.234], [5.584, 8.398, 10.245], [6.805, 5.822, 11.742], [9.209, 4.364, 14.916], [3.481, 0.656, 8.397], [6.037, 4.524, 11.361], [1.668, 5.991, 7.668], [3.694, 8.183, 12.191], [1.436, 3.488, 6.368], [5.466, 9.908, 12.318], [1.277, 0.818, 12.559], [7.749, 8.847, 8.928], [2.482, 8.19, 18.756], [5.436, 1.168, 10.35], [9.321, 8.124, 13.612], [9.06, 3.06, 6.714], [9.16, 4.525, 7.358], [2.323, 1.757, 8.585], [10.659, 3.478, 11.215], [5.976, 2.495, 14.078], [2.127, 5.904, 10.624], [2.502, 4.258, 5.355], [5.231, 5.897, 5.578], [8.586, 7.589, 9.757], [9.63, 3.857, 12.39], [0.892, 1.212, 9.106], [1.892, 6.64, 9.147], [5.207, 8.353, 11.826], [10.727, 1.176, 15.486], [6.396, 6.218, 6.721], [2.754, 7.204, 13.078], [6.425, 4.864, 7.659], [9.197, 1.808, 7.748], [8.211, 8.14, 16.6], [5.918, 7.503, 7.577], [6.14, 3.351, 7.082], [2.119, 2.193, 7.032], [5.834, 2.175, 8.151], [3.034, 2.841, 9.53], [3.899, 4.96, 6.005], [2.832, 0.464, 12.275], [10.445, 3.09, 5.774], [4.702, 3.563, 6.332], [3.643, 5.521, 10.745], [4.884, 1.856, 13.063], [1.108, 4.669, 10.828], [0.891, 2.122, 11.73], [7.463, 2.835, 13.495], [4.249, 0.331, 13.02], [7.739, 5.491, 13.105], [8.972, 0.736, 10.087], [7.493, 2.953, 6.199], [2.192, 8.033, 14.343], [7.632, 6.53, 10.53], [9.448, 8.35, 10.88], [2.205, 3.028, 18.61], [9.209, 6.753, 8.565], [0.376, 6.528, 6.747], [5.028, 0.92, 8.816], [8.255, 10.134, 12.455], [9.854, 1.72, 9.23], [5.696, 10.062, 8.316], [9.309, 6.097, 7.117], [1.32, 4.409, 7.728], [3.98, 4.877, 14.743], [7.699, 9.663, 20.591], [1.082, 1.232, 14.142], [2.445, 1.928, 22.357], [5.949, 3.299, 20.882], [5.387, 3.931, 14.659], [9.564, 8.316, 18.767], [4.201, 5.883, 21.984], [4.231, 8.293, 16.531], [2.449, 3.298, 20.884], [5.446, 10.046, 16.084], [9.448, 8.549, 20.884], [7.611, 3.042, 16.817], [5.952, 4.737, 22.408], [7.685, 1.738, 18.33], [0.816, 6.775, 18.302], [7.697, 7.137, 20.4], [0.701, 5.884, 21.984], [0.696, 7.136, 20.4], [9.449, 7.179, 22.357], [5.986, 8.271, 18.716], [2.519, 9.164, 15.932], [5.95, 9.988, 22.407], [2.485, 4.251, 16.992], [3.993, 10.138, 14.466], [6.07, 0.555, 17.798], [9.324, 5.824, 18.376], [2.446, 7.178, 22.359], [2.344, 0.549, 18.845], [2.448, 8.548, 20.886], [7.7, 5.884, 21.984], [4.194, 7.136, 20.401], [2.685, 5.758, 18.315], [0.699, 0.635, 21.982], [0.699, 9.662, 20.594], [0.739, 1.517, 18.392], [5.839, 5.754, 18.436], [4.233, 3.029, 17.056], [7.492, 5.647, 16.516], [0.695, 1.886, 20.398], [3.774, 6.025, 13.65], [0.295, 2.495, 16.456], [9.314, 4.333, 16.935], [7.621, 6.968, 18.219], [9.449, 9.987, 22.408], [4.192, 1.886, 20.398], [5.921, 4.254, 17.127], [0.7, 4.413, 20.595], [2.45, 9.986, 22.408], [0.691, 5.178, 16.915], [5.946, 1.929, 22.353], [0.984, 0.099, 16.51], [4.23, 7.17, 18.275], [2.452, 4.736, 22.409], [4.199, 0.635, 21.982], [9.446, 1.929, 22.353], [4.199, 4.412, 20.594], [5.946, 7.178, 22.356], [9.449, 3.3, 20.882], [9.355, 0.472, 18.191], [7.7, 0.635, 21.98], [4.198, 9.662, 20.594], [9.453, 3.039, 18.705], [6.27, 1.244, 15.083], [5.948, 8.55, 20.883], [4.061, 1.466, 18.306], [7.694, 1.888, 20.397], [6.041, 3.016, 18.81], [9.724, 9.317, 17.041], [9.45, 4.738, 22.408], [2.666, 4.01, 14.973], [7.7, 4.415, 20.592], [3.663, 0.279, 16.746], [6.165, 7.217, 12.498], [4.287, 5.486, 16.264], [6.653, 9.076, 14.832], [9.299, 0.398, 15.388], [7.757, 0.115, 14.24], [7.194, 0.062, 10.655], [0.816, 8.078, 16.727], [4.409, 3.791, 10.481], [7.715, 7.255, 14.628]]}, "notes_on_the_results": {"known_limit": "Where our DFT code holds a lanthanide's 4f shell in the core, it uses pslibrary's PAW files with an added f projector. That projector was set by agreement with VASP, so a repeat in VASP isn't wholly independent. "}, "run_times": ["melt and quench of 2 cells with the learned potential PET-MAD, 64 runs (153 atoms): 1,889 to 3,567 s each on 4 vCPUs (AMD EPYC, Intel Xeon).", "r²SCAN relaxation in our DFT code, 128 runs (153 atoms): 100 to 646 s each on 16 vCPUs (AMD EPYC, Intel Xeon).", "HSE06 single point in our DFT code, 4 runs (153 atoms): 414 to 759 s each on 16 vCPUs (AMD EPYC)."]}